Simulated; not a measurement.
{"formula": "B2TeO5", "space_group": "C2/c", "property": "orbital make-up of the electronic states", "method": {"name": "r²SCAN+rVV10, with Löwdin's projections of the states", "program": "our DFT code", "known_error": "In our tests on 61 crystals, our DFT code and VASP agreed within 0.05 eV on a centre and 1 point on a share nine times in ten, but another choice of orbitals often changes a share by 10 to 60% of itself, and typically moves a centre by 0.1 eV, or by 0.3 for an early metal's d and 0.7 for a metal's p."}, "notes": ["Our DFT code projects the states on free atoms' orbitals, made orthogonal by Löwdin's method, and our own script averages over energy, so counts and shares are approximate.", "A shell's centre is the mean energy of the middle 80% of its filled states, over all its element's atoms, and its marks are the means around their 10% and 90% points. Its count includes its share of the bonds, so a formally empty shell has one too.", "What a shell has below the lowest energy that is counted, as in the 2s bands of N, O and F, is left out, so its count can be short.", "Energies are from the valence-band top, and states are counted down to −12 eV, or −17 for Te 5s. A shell may have gaps between its marks, so its centre is a mean and needn't be a level. Weight in a distant band can pull a mark far out, and the centre too.", "The shares of the highest filled and the lowest empty state are means over any states that are degenerate with them. Those within 0.3 eV can differ, since a flatter band nearby can outweigh that state.", "The rest of the states lies in shells that aren't named, such as most elements' outer s, or in no orbital, as between the atoms.", "These states are calculated without spin–orbit coupling, which would split Te 5p.", "The remaining notes are on the crystal's structure and ground state.", "The gap in r²SCAN+rVV10 is typically 20 to 30% too narrow, by our tests."], "structure": {"cell": {"a": 9.459, "b": 10.021, "c": 9.018, "beta": 102.92}, "sites": [["B", "8f", 0.1142, 0.2142, 0.1539], ["B", "8f", 0.17, 0.4152, 0.0294], ["Te", "8f", 0.1856, 0.0879, 0.6384], ["O", "8f", 0.0771, 0.0857, 0.115], ["O", "8f", 0.0911, 0.3027, 0.0299], ["O", "8f", 0.1502, 0.4887, 0.8969], ["O", "8f", 0.1735, 0.2564, 0.2972], ["O", "8f", 0.2235, 0.0407, 0.8509]], "relaxed_in": "r²SCAN+rVV10", "starting_structure": "a calculated one from the Alexandria database"}, "values": {"filled_shells": {"B 2p": {"electrons_per_atom": 1.1, "centre_eV": -4.81, "lower_mark_eV": -7.7, "upper_mark_eV": -2.3}, "Te 5s": {"electrons_per_atom": 1.5, "centre_eV": -8.22, "lower_mark_eV": -11.0, "upper_mark_eV": -0.6}, "Te 5p": {"electrons_per_atom": 1.8, "centre_eV": -4.58, "lower_mark_eV": -7.2, "upper_mark_eV": -0.8}, "O 2p": {"electrons_per_atom": 4.9, "centre_eV": -3.1, "lower_mark_eV": -7.3, "upper_mark_eV": -0.6}}, "shares_within_0.3_eV_of_the_valence_band_top_percent": {"O 2p": 79, "Te 5p": 9, "Te 5s": 8, "B 2p": 1, "the rest": 3}, "shares_within_0.3_eV_of_the_conduction_band_bottom_percent": {"Te 5p": 62, "O 2p": 23, "B 2p": 2, "the rest": 12}, "shares_of_the_highest_filled_state_percent": {"O 2p": 81, "Te 5p": 8, "Te 5s": 7, "B 2p": 1, "the rest": 3}, "shares_of_the_lowest_empty_state_percent": {"Te 5p": 63, "O 2p": 22, "B 2p": 2, "the rest": 12}}, "ground_state": {"method": "r²SCAN+rVV10", "program": "our DFT code", "energy_above_hull_meV_per_atom": 90, "magnetic_order": "none"}, "run_times": {"this_property": ["Our DFT code, r²SCAN+rVV10 single point with density of states (32 atoms, 48 k-points, 448-point k-mesh for the density of states): 54 s on 16 vCPUs (AMD EPYC)."]}}